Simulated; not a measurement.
{"formula": "TlCuHfSe3", "space_group": "Cmcm", "property": "lattice thermal conductivity", "of": {"temperature_K": 600}, "method": {"name": "the phonons' Boltzmann equation with three-phonon, four-phonon and isotope scattering, and wave-like tunnelling between branches, on forces from r²SCAN", "program": "The DFT code, phono3py 4.13 and FourPhonon 1.3, with our own scripts for the force constants", "known_error": "In our tests near 300 K, some in PBEsol, crystals that were too anharmonic for this method or had imaginary modes came out at 0.3 to 4 times the measured value."}, "notes": ["The crystal is taken as perfectly ordered, and any mixing of its elements on one kind of site, as in a solid solution, would usually lower the conductivity, and greatly if their masses differ widely.", "An element's sites are numbered in the order in which the structure lists them.", "Wavevectors q are in the reciprocal axes of the conventional cell. After ≡ comes the shortest equivalent one.", "The vibrations are calculated without spin–orbit coupling, which can shift them with such heavy atoms.", "The remaining notes are on the crystal's structure and ground state.", "r²SCAN puts Cu's and Ag's filled d levels too high, so such a compound's gap is typically 0.6 to 1.1 eV too narrow, and can close."], "caution": "Some of these results are doubtful; see the notes after them.", "values": {"conductivity_W_per_m_K": null}, "structure": {"cell": {"a": 3.848, "b": 14.698, "c": 10.142}, "sites": [["Tl", "4c", 0, 0.2516, 0.25], ["Cu", "4c", 0, 0.5375, 0.25], ["Hf", "4a", 0, 0, 0], ["Se", "4c", 0, 0.9355, 0.25], ["Se", "8f", 0, 0.3758, 0.549]], "relaxed_in": "r²SCAN", "starting_structure": "a calculated one from the Materials Project"}, "ground_state": {"method": "r²SCAN", "program": "dft", "energy_above_hull_meV_per_atom": 0, "magnetic_order": "none"}, "notes_on_the_results": {"notes": ["The conductivity isn't settled, since in displacements as large as thermal motion's at 600 K the cubic forces are 31.7% of the harmonic ones, and we trust force constants of the lattice at rest only up to 30%. The fitted force constants give no imaginary phonon.", "Its phonons' widths are on average 12.5% of their frequencies, where we trust this perturbation theory only up to 8%. Without four-phonon scattering, whose calculated rates are unsure once they are so high, the mean width would be 6.6%. The solution itself came to 0.50 W/(m K), as a mean over directions. That and the figures below may be far off, and count as no values. In our tests, crystals that were too anharmonic mostly came out at 0.4 to 0.9 times their measured conductivities, but CuI at 4 times. The force constants were fitted to the forces in 118 randomly displaced supercells, with Born charges found by perturbation theory with r²SCAN.", "By direction, the solution came to 0.69 W/(m K) along a, 0.21 along b and 0.59 along c.", "The heat capacity is 1.72 MJ/(m³ K). In displacements as large as classical thermal motion's, the cubic forces are 32% of the harmonic ones. The strongest bonds set that figure, which says little of a loosely held atom. Over all the modes, most of which carry little heat, the phonons' widths are on average 12.5% of their frequencies, and would be 6.6% without four-phonon scattering. Four-phonon collisions make 32% of the scattering of those that carry the heat.", "Half of the heat is carried by phonons below 58 cm⁻¹, and nine tenths below 129, in a spectrum that reaches 221. Half is carried by free paths of over 1.5 nm, in modes that hold 4.6% of the heat capacity. Half is carried by phonons that are faster than 1.6 km/s, and half by those that live longer than 0.90 ps. These medians follow whichever modes still carry the heat, so more scattering can raise them. Those figures are of the mean over directions. In the worst one, half of the heat is carried by modes that hold 0.06% of the heat capacity, and the carriers' velocities have a median component that way of 1.4 km/s, and their lifetimes a median of 10 ps. In the best, those are 2.6%, 1.5 km/s and 0.85 ps.", "By frequency, in steps of 20 cm⁻¹ from zero, the shares of the heat are 19, 14, 18, 16, 9, 10, 5 and 4%, with 5% above 160. By branch, counted from the lowest at each wavevector, the first 6 carry 10, 11, 9, 0, 2 and 2%, and the other 30 together 66%.", "These are the 8 modes with the largest shares of the heat on this mesh of 750 wavevectors, each with its number of equivalent wavevectors, its frequency, speed and lifetime, and their joint share: branch 3 at q = (0, 1/5, 0), ×2, 11 cm⁻¹, 2.5 km/s, 34 ps, 3.4%; branch 2 at q = (1/15, 0, 0), ×2, 11 cm⁻¹, 1.7 km/s, 25 ps, 1.7%; branch 2 at q = (0, 0, 1/5), ×2, 12 cm⁻¹, 1.7 km/s, 18 ps, 1.4%; branch 1 at q = (1/15, 1/5, 0), ×4, 12 cm⁻¹, 1.6 km/s, 14 ps, 1.4%; branch 2 at q = (1/15, 1/5, 0), ×4, 12 cm⁻¹, 1.5 km/s, 14 ps, 1.2%; branch 1 at q = (0, 1/5, 1/5), ×4, 12 cm⁻¹, 1.5 km/s, 11 ps, 1.1%; branch 2 at q = (0, 1/5, 1/5), ×4, 14 cm⁻¹, 1.6 km/s, 9.5 ps, 1.0%; branch 3 at q = (1/15, 1/5, 0), ×4, 23 cm⁻¹, 2.9 km/s, 3.2 ps, 1.0%. The modes nearest Γ also stand for the longer waves that the mesh misses, so their shares, and those of the lowest frequencies, depend on the mesh. The four-phonon rates are sampled at random, so the lifetime and share of a mode that is scattered mostly that way can be far off.", "It would be 39% higher without four-phonon scattering, the same with one isotope of each element, and 1% lower by relaxation times, which treat every collision as resisting the flow. Tunnelling between modes gives 36% of it, or 0.18 W/(m K), which is left out of the shares of the heat above. Our own correction for the longest sound waves, which phono3py's mesh samples poorly, gives 4% of the conductivity. In grains of 100 nm, whose walls scatter every phonon, it is 0.48 W/(m K), or 96% as much. That includes 0.18 W/(m K) of tunnelling, which was calculated again with the walls' scattering added to the modes' widths. Of the heat in those grains, tunnelling aside, half is carried below 63 cm⁻¹ and nine tenths below 130, and the lowest three branches carry 26%. With tunnelling, the conductivity within such a grain is 0.67 W/(m K) along a, 0.19 along b and 0.58 along c. Tunnelling isn't calculated again for the mean values without four-phonon scattering and with one isotope of each element, but is held at 0.18 W/(m K).", "By the fitted force constants, the lowest optical mode at Γ is 28 cm⁻¹, moving the atoms mostly along c, with 55% of its kinetic energy on Tl and 38% on Hf; and the lowest mode of the waves that double the cell, at the zone-boundary point q = (1, 0, 0) ≡ (0, 1, 0), is 12 cm⁻¹, moving the atoms mostly along c, with 52% of its kinetic energy on Hf, 26% on Se (13% on Se1 and 13% on Se2) and 19% on Tl. Under 40 cm⁻¹ the fit can be off by tens of cm⁻¹, and can hide a weak instability. A mode can be low because its atoms are heavy, so these shares needn't show which atom is held most loosely.", "At 600 K its phonons are strongly damped. Heat then also shifts their frequencies, which is left out, and can change the value by a third or more.", "A separate calculation of its harmonic spectrum, by frozen waves, found no imaginary mode at its own wavevectors."]}, "run_times": {"this_property": ["Drawing of randomly displaced supercells: 1 s on 4 vCPUs (Intel Xeon).", "r²SCAN single point, 106 runs: from 10 s (36 atoms, 10 k-points) to 73 s (60 atoms, 18 k-points) on 16 vCPUs, summing to 44 min.", "r²SCAN single point, 16 runs (36 atoms, 2×2×2 k-mesh): 21 to 49 s each on 4 vCPUs (AMD EPYC), summing to 8.3 min.", "r²SCAN DFPT permittivity and Born charges with their ground state (12 atoms, 144 k-points, further k-points of its own for the field's response): 1.9 min on 16 vCPUs (AMD EPYC).", "phono3py and FourPhonon, phonon Boltzmann transport with three-phonon scattering and randomly sampled four-phonon processes, after a fit of force constants to given forces (12 atoms, 750 three-phonon q-points): 4.4 min on 16 vCPUs (AMD EPYC).", "Together these used 14 vCPU-hours."]}}